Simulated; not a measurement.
{"formula": "Sr2PbF8", "space_group": "Cm", "property": "orbital make-up of the electronic states", "method": {"name": "r²SCAN, with Löwdin's projections of the states", "program": "our DFT code", "known_error": "In our tests on 61 crystals, our DFT code and VASP agreed within 0.05 eV on a centre and 1 point on a share nine times in ten, but another choice of orbitals often changes a share by 10 to 60% of itself, and typically moves a centre by 0.1 eV, or by 0.3 for an early metal's d and 0.7 for a metal's p."}, "notes": ["Our DFT code projects the states on free atoms' orbitals, made orthogonal by Löwdin's method, and our own script averages over energy, so counts and shares are approximate.", "A shell's centre is the mean energy of the middle 80% of its filled states, over all its element's atoms, and its marks are the means around their 10% and 90% points. Its count includes its share of the bonds, so a formally empty shell has one too.", "What a shell has below the lowest energy that is counted, as in the 2s bands of N, O and F, is left out, so its count can be short.", "Energies are from the valence-band top, and states are counted down to −12 eV, or −17 for Pb 6s. A shell may have gaps between its marks, so its centre is a mean and needn't be a level. Weight in a distant band can pull a mark far out, and the centre too.", "The shares of the highest filled and the lowest empty state are means over any states that are degenerate with them. Those within 0.3 eV can differ, since a flatter band nearby can outweigh that state.", "The rest of the states lies in shells that aren't named, such as most elements' outer s, or in no orbital, as between the atoms. Most metals' empty p shells aren't projected on, so their neighbours' counts and shares take in part of that weight.", "The empty d shell of Sr is projected on for the shares, and not for the counts.", "The d shell of Sr is wide enough to take in part of the neighbours' states, so its weight in the filled states can be too high.", "These states are calculated without spin–orbit coupling, which would split Pb 6p.", "The remaining notes are on the crystal's structure and ground state.", "The gap of a halide in r²SCAN is typically 25 to 35% too narrow, by our tests."], "structure": {"cell": {"a": 6.459, "b": 14.008, "c": 4.12, "beta": 126.39}, "sites": [["Sr", "4b", 0, 0.1742, 0], ["Pb", "2a", 0.4904, 0, 0.0639], ["F", "2a", 0.1755, 0, 0.1125], ["F", "2a", 0.6464, 0, 0.6988], ["F", "4b", 0.0066, 0.2773, 0.497], ["F", "4b", 0.2782, 0.396, 0.3069], ["F", "4b", 0.2788, 0.1202, 0.7493]], "relaxed_in": "r²SCAN", "starting_structure": "a calculated one from the Alexandria database"}, "values": {"filled_shells": {"Pb 6s": {"electrons_per_atom": 0.8, "centre_eV": -6.58, "lower_mark_eV": -7.0, "upper_mark_eV": -5.7}, "Pb 6p": {"electrons_per_atom": 0.7, "centre_eV": -3.47, "lower_mark_eV": -4.0, "upper_mark_eV": -2.2}, "F 2p": {"electrons_per_atom": 5.6, "centre_eV": -1.51, "lower_mark_eV": -3.3, "upper_mark_eV": -0.2}}, "shares_within_0.3_eV_of_the_valence_band_top_percent": {"F 2p": 97, "Sr 4d": 2, "the rest": 1}, "shares_within_0.3_eV_of_the_conduction_band_bottom_percent": {"Pb 6s": 44, "F 2p": 42, "Sr 4d": 1, "the rest": 13}, "shares_of_the_highest_filled_state_percent": {"F 2p": 97, "Sr 4d": 1, "the rest": 1}, "shares_of_the_lowest_empty_state_percent": {"Pb 6s": 43, "F 2p": 38, "the rest": 19}}, "ground_state": {"method": "r²SCAN", "program": "our DFT code", "energy_above_hull_meV_per_atom": 33, "magnetic_order": "none"}, "notes_on_the_results": {"notes": ["The remaining notes are on the crystal's structure and ground state.", "The crystal's relaxation began in space group P1 with 11 atoms in the primitive cell, and ended within 0.03 Å of the higher symmetry of space group Cm."]}, "run_times": {"this_property": ["Our DFT code, r²SCAN single point with density of states, 2 runs (11 atoms, 140 k-points, 1,344-point k-mesh for the density of states): 35 s each on 16 vCPUs (AMD EPYC).", "Of these, the runs added for the analysis of the shells (methods run: r²SCAN) used 9.3 vCPU-minutes.", "Of these, the runs added for the analysis of the band edges (methods run: r²SCAN) used 9.3 vCPU-minutes.", "A calculation may also rest on runs that weren't added for it."]}}